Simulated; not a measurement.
{"formula": "MoNi4Pt5", "space_group": "P4/mmm", "property": "magnetic ground state among collinear orders", "method": {"name": "r²SCAN", "program": "dft", "known_error": "On metals of V to Ni other than oxides and halides in our tests, it told rightly whether a magnet has a net moment or is an antiferromagnet in 82 of 96, made strong magnets' net moments 14% too large on average, and gave moments to 13 of 22 that have no magnetic order. Its competing phases and elements may have used any of our builds. Put on one zero, their energies agreed within 0.13 meV per atom in nine of ten, but about one magnetic run in fifty ended in another state."}, "notes": ["The moments are spins alone, and a site's is that within a sphere whose radius is about 0.4 of its atom's shortest bond.", "A label such as Ni1 counts that element's sites, in the structure's order.", "The values with spin–orbit coupling rest on a further run, with no atom moved and the spins started along c. All the others leave it out.", "Plain r²SCAN's moments in the antiferromagnetic metals that we tested were about right where the measured ones are large, but 1 to 2 μB too high where those are about 2 μB or less. Plain r²SCAN also gives moments, small or large, to many metals that have no magnetic order."], "caution": "Some of these results are doubtful; see the notes after them.", "structure": {"cell": {"a": 2.72, "c": 18.28}, "sites": [["Mo", "1a", 0, 0, 0], ["Ni", "2g", 0, 0, 0.2096], ["Ni", "2g", 0, 0, 0.4025], ["Pt", "1d", 0.5, 0.5, 0.5], ["Pt", "2h", 0.5, 0.5, 0.1079], ["Pt", "2h", 0.5, 0.5, 0.3059]], "relaxed_in": "r²SCAN", "starting_structure": "a calculated one from the Alexandria database"}, "values": {"magnetic_order": "antiferromagnetic", "kind_of_order_is_decided_in_this_method": false, "net_moment_μB_per_formula_unit": 0.0, "site_moments_μB": {"Ni1": [0.91, -0.91], "Ni2": [0.98, -0.98], "Pt1": [0.38, -0.38], "Pt2": [0.13, -0.13], "Pt3": [0.41, -0.41]}, "with_spin_orbit": {"sizes_of_spin_moments_μB": {"Ni": 0.91, "Pt": {"from": 0.12, "to": 0.37}}}, "without_it_on_the_same_k_points": {"sizes_of_spin_moments_μB": {"Ni": 0.94, "Pt": {"from": 0.13, "to": 0.39}}}, "list_of_orders": [{"order": "the ground state's order (spins opposed in none of the Ni1–Ni1 pairs at 2.72 Å, none of the Ni1–Ni2 pairs at 3.53 Å, none of the Ni2–Ni2 pairs at 3.56 Å and all of the Ni1–Ni1 pairs at 7.66 Å)", "energy_meV_per_magnetic_atom": -3.5}, {"order": "parallel spins", "energy_meV_per_magnetic_atom": 0}, {"order": "spins opposed in none of the Ni1–Ni1 pairs at 2.72 Å, all of the Ni1–Ni2 pairs at 3.53 Å, none of the Ni2–Ni2 pairs at 3.56 Å and all of the Ni1–Ni1 pairs at 7.66 Å (0.4 μB on only 1/3 of the Pt)", "energy_meV_per_magnetic_atom": 39}]}, "ground_state": {"method": "r²SCAN", "program": "dft", "energy_above_hull_meV_per_atom": 32}, "notes_on_the_results": {"notes": ["By their coarse meshes of k-points, the list's energies can be several meV off.", "The magnetic order is undecided, since the lowest states are too close to rank with confidence. One of them has a net moment of 4.9 μB per formula unit, and the values are for another. Spins are parallel out to 7.59 Å, and opposed in all of the Ni1–Ni1 pairs at 7.66 Å and in none at 7.69 Å.", "This is the lowest state found from 40 collinear starts. The list's distances and energies, per Ni, are from rougher runs with fewer k-points, on the structure relaxed from parallel spins. With the full k-points, and relaxed only where that promised a gain, this state lies 2.0 meV per Ni below parallel spins. Relaxing this order promised next to no gain, so its structure is the one to which the parallel start relaxed. The list leaves out further states, from +39 up."]}}